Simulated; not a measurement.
{"formula": "Cd4Se3S", "space_group": "Pmn2_1", "property": "point defect", "of": {"defect": "S vacancy"}, "method": {"name": "DD-RSH-CAM supercell at one k-point, with the atoms held where r²SCAN+rVV10 left them after a search in PBEsol, and corrected for its size", "program": "VASP 6.6.1, with our DFT code for the band gap and the permittivities, and pydefect 0.10.1 for the correction", "known_error": "Seven anion vacancies' levels were 0.2 eV from measured ones on average."}, "notes": ["Charges from +2 to 0 were calculated, in a supercell of 48 atoms whose images lie 10.2 Å apart. There, at one mean-value k-point, away from Γ, VASP relaxed seven defect structures with PBEsol, and then, with r²SCAN+rVV10, the best at each charge that the defect held. A relaxation stops, often at its first step in the second functional, once it is predicted to gain under 4 meV more in the first or 8 meV in the second, and that gain is counted. One that runs out of steps may have up to 50 meV left. The size correction (after Kumagai and Oba) uses a static permittivity of 9.2 to 9.8 by axis.", "The remaining notes are on the crystal's structure and ground state.", "The gap in r²SCAN+rVV10 is typically 20 to 30% too narrow, by our tests."], "caution": "Some of these results are doubtful; see the notes after them.", "structure": {"cell": {"a": 8.544, "b": 7.399, "c": 6.966}, "sites": [["Cd", "2a", 0, 0.1551, 0], ["Cd", "2a", 0, 0.83, 0.4846], ["Cd", "4b", 0.2437, 0.6707, 0.0009], ["Se", "2a", 0, 0.1633, 0.6203], ["Se", "4b", 0.2491, 0.3324, 0.1211], ["S", "2a", 0, 0.8316, 0.1202]], "relaxed_in": "r²SCAN+rVV10", "starting_structure": "a calculated one from the Alexandria database"}, "values": {"host_band_gap_eV": 2.25, "stable_charges": [2, 0], "further_charges_may_be_stable": true, "transition_levels": [{"charges": "+2/0", "above_valence_band_eV": 1.38, "below_conduction_band_eV": 0.86}]}, "ground_state": {"method": "r²SCAN+rVV10", "program": "our DFT code", "energy_above_hull_meV_per_atom": 2, "magnetic_order": "none"}, "notes_on_the_results": {"notes": ["VASP then ran DD-RSH-CAM on three of the defect's structures and on the perfect cell, with the atoms held. Those are the states that were stable in r²SCAN or might become so, and the hybrid hasn't tested any other charge. The valence-band top is the perfect cell's highest level, moved by r²SCAN's step from its k-point to the true top, and the gap of 2.2 eV is DD-RSH-CAM's by our DFT code. DD-RSH-CAM's share of exact exchange falls from 100% at short range to 16% at long range, which is the inverse of the crystal's electronic permittivity, and is half way between at 0.4 Å.", "As the Fermi level rises through the gap, the defect's charge goes from +2 to 0. (+2/0) lies 1.38 eV above the valence-band top and 0.86 eV below the conduction-band bottom. It takes more than one electron at once (negative U), and there the charge +1 lies 0.48 eV higher. No negative state was found to be stable in the gap.", "Counting from the valence-band top, the study from r²SCAN+rVV10's energies, in HSE06's gap of 1.7 eV, has (+2/0) at 0.82 eV. That puts (+2/0) 0.91 eV below HSE06's conduction-band bottom.", "At a charge of +2, its 4 nearest Cd (at first 2.54 Å away) move about 0.7 Å outwards. At a charge of 0, its 4 nearest Cd (at first 2.54 Å away) move by up to 0.6 Å outwards and 0.6 Å inwards.", "No run was made at a negative charge, since the search stops where PBEsol shows no level of the defect's own for more electrons, so such a state isn't ruled out."]}, "run_times": {"this_property": ["Our DFT code, r²SCAN DFPT permittivity and Born charges with their ground state (16 atoms, 54 k-points, 250-point k-mesh for the density and further k-points of its own for the field's response): 12 s on one H100 GPU.", "Our DFT code, RPA@r²SCAN dielectric matrix at one q-point with its ground state (16 atoms, 2 k-points, 1,837 empty bands, 150 eV screening cutoff): 85 s on 16 vCPUs (AMD EPYC).", "Our DFT code, DD-RSH-CAM single point (16 atoms, 36 k-points): 5.3 min on 16 vCPUs (AMD EPYC).", "Our DFT code, r²SCAN single point, 2 runs (16 atoms): 14 s (24 k-points) and 53 s (96 k-points) on 4 vCPUs (AMD EPYC).", "Our DFT code, r²SCAN single point with band energies (16 atoms, 24 k-points, bands at 54 k-points): 22 s on 16 vCPUs (AMD EPYC).", "Our DFT code, r²SCAN single point with band energies, 2 runs (16 atoms, bands at 4 k-points): 22 s (24 k-points) and 43 s (54 k-points) on 4 vCPUs (AMD EPYC).", "Our DFT code, HSE06 single point (16 atoms, 36 k-points): 3.8 min on 16 vCPUs (AMD EPYC).", "Our DFT code, r²SCAN DFPT Γ-point phonons, permittivity and Born charges with their ground state (16 atoms, 54 k-points, 250-point k-mesh for the density and further k-points of its own for the field's response): 6.5 min on 16 vCPUs (AMD EPYC).", "pydefect, finite-size charge corrections, 9 runs: 2 to 3 s each on 4 vCPUs, summing to 21 s.", "Its runs, timed or not, include those on the perfect crystal, and the semilocal search for the defect's structures."]}}